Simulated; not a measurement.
{"subject": "Segregation of Cl in place of Rh to the Σ3 (111)[1-10] symmetric tilt boundary of RhAl (CsCl type)", "series": ["Guests in place of Rh at the Σ3 (111)[1-10] symmetric tilt boundary of RhAl (CsCl type), in which the guest changes", "Cl in place of Rh at the grain boundaries of RhAl (CsCl type), in which the boundary changes"], "method": "Plane-wave PAW r²SCAN, at a cutoff of 450 eV, with no spin–orbit coupling, zero-point energy or entropy. The periodic cell has 112 sites and one guest for every 0.61 nm² of the boundary, 8.4 Å from its images. Its size is fixed, and its second boundary, whose atoms are held, is 12.4 Å away. The learned potential PET-MAD proposed forms at the boundary from 24 starts. r²SCAN relaxed 2 of those forms, mostly the likeliest to be lowest. The perfect crystal, in a cell of 128 sites, was searched likewise. Throughout, the perfect crystal included, the guest replaces one Rh atom. It may prefer another sort of site, which isn't compared here. A guest beside a vacancy wasn't tried, and a large one may lie lower there. Relaxations ran to 0.015 eV/Å, looser than the program's default, on 6 k-points with a Gaussian smearing of 0.25 eV. Each energy is a single point on 39 k-points, at a smearing of 0.15 eV, with a search for lower electronic states, extrapolated to no smearing. In those the program solves a few k-points and interpolates to the rest, which isn't its default, and the search's trials take a coarser mesh. The other cells' meshes are about as dense. The other methods are such single points on r²SCAN's lowest structures, scaled to their own volume of RhAl: PBEsol (390 eV, lengths × 0.9977) and RPBE (390 eV, lengths × 1.0142). Neighbours are an element's atoms up to 1.25 times as far as its nearest. A Bader charge is left out where the program warned that the basins are ill-defined. A segregation energy is a form's energy less that of the guest's lowest form in the perfect crystal, so a negative one means that the boundary binds it. The perfect crystal's lowest form was also relaxed in r²SCAN in a cell of 432 sites. That changes its lowest energy by -0.21 eV in r²SCAN, and the segregation energies count from there. PBEsol and RPBE take r²SCAN's change. Whether the guest would dissolve or precipitate isn't tested.", "known_errors": "In our tests on 6 cases in conducting compounds, twice the area moved the lowest segregation energy by 0.03 eV on average (3% of the mean size, and at most 0.05 eV), and the change in the work of separation by 0.02 eV on average (2% of the mean size, and at most 0.03 eV). Harder searches on other potentials found a form over 0.05 eV lower, in the bulk or at the boundary, in 1 of 20 random cases, and on the faces in 1 of 20. The wider cells were of NiAl, RuAl and TiN, the searches were in those, ZrN and TaN, and neither had a silicide or an antisite. ", "lab_check": "Too few measurements could be compared to pass or fail our segregation energies in conducting compounds. Against the only one, a loosely measured free energy in NiAl, r²SCAN bound the guest too strongly, by 438% of the measured size.", "clean_boundary": {"method": "r²SCAN", "crystal": "CsCl type", "sigma": 3, "disorientation_deg": 60.0, "energy_J_m2": 1.667, "excess_volume_A": 0.4, "work_of_separation_J_m2": 3.26, "roomiest_hole_radius_A": 2.08, "roomiest_hole_radius_in_the_bulk_A": 1.67, "repeat_in_coincidence_cells": 1, "found_by": "A search of 989 trials on interatomic potentials, ranked by the learned PET-MAD, varied the grains' slide, the boundary's number of atoms and its repeat, at the crystal's composition. r²SCAN relaxed the lowest candidates, and this is the lowest of those that ended soundly, or the simplest that ties with it."}, "in_the_perfect_crystal": [{"form": "in place of Rh", "r²SCAN": {"site_without_the_guest": {"neighbours": "8 Al at a mean 2.58 Å and 6 Rh at a mean 2.98 Å", "Voronoi_volume_A3": 13.2}, "guest_off_that_site_A": 0.5, "guest_to_neighbours_A": {"Al": [2.42, 2.43, 2.43, 2.44, 2.87, 2.88, 2.88, 2.88], "Rh": [2.57, 3.09, 3.09, 3.1, 3.11]}, "guest_Voronoi_volume_A3": 13.8, "largest_move_of_the_host_A": 0.11, "guest_Bader_charge_e": -1.13}}], "at_the_boundary": [{"form": "in place of Rh, 1.0 Å from the plane (the tightest site)", "such_places_per_nm2": 13.02, "r²SCAN": {"site_without_the_guest": {"neighbours": "7 Al at a mean 2.54 Å and 6 Rh at a mean 3.05 Å", "Voronoi_volume_A3": 14.4}, "guest_off_that_site_A": 0.91, "guest_to_neighbours_A": {"Al": [2.52, 2.53, 2.55, 2.97, 2.98, 2.99], "Rh": [2.82, 2.84, 2.85, 3.08]}, "guest_Voronoi_volume_A3": 16.3, "largest_move_of_the_host_A": 0.21, "segregation_energy_eV": -1.97}}, {"form": "in place of Rh, on the plane (the roomiest site)", "such_places_per_nm2": 6.51, "r²SCAN": {"site_without_the_guest": {"neighbours": "8 Al at a mean 2.72 Å and 6 Rh at a mean 3.11 Å", "Voronoi_volume_A3": 16.2}, "guest_off_that_site_A": 0.71, "guest_to_neighbours_A": {"Al": [2.35, 2.35, 2.93, 2.93], "Rh": [2.79, 2.8, 3.22, 3.22]}, "guest_Voronoi_volume_A3": 17.9, "largest_move_of_the_host_A": 0.17, "segregation_energy_eV": -1.36}}], "lowest_form": {"segregation_energy_eV": {"r²SCAN": -1.97, "PBEsol": -1.78, "RPBE": -1.74}, "agreement": "The methods agree on the sign. In r²SCAN, PBEsol and RPBE the boundary binds the guest. They span 0.23 eV, or 12% of the largest."}, "cohesion": {"method": "The cell is parted at a weak cut, though not the weakest, by 13 Å of vacuum, with a dipole correction, and relaxed. The change in the work of separation is the guest's energy on the faces less that in its lowest form at the boundary (Rice and Wang's measure), so a positive one strengthens it and a negative one embrittles it. This is ideal brittle parting, with no plasticity, and it matters only as far as the guest gathers there. r²SCAN relaxed 4 of the potential's forms on the faces.", "lab_check": "Too few measurements could be compared to pass or fail our changes to cohesion in conducting compounds. r²SCAN had the right sign for 0 of 2 guests that mechanical tests find to strengthen NiAl's boundaries, or for 2 of 2 with the guest left where the cut finds it. No other compound was checked.", "doubts": ["Some of these results are doubtful; see the notes after them."], "with_the_guest_in_its_lowest_form_on_or_just_under_either_face": {"form": "1.3 Å beyond the outermost plane of a face that ends in Al, with one Rh site left empty 2.3 Å away", "r²SCAN": {"site_without_the_guest": {"neighbours": "7 Al at a mean 2.54 Å and 3 Rh at a mean 2.97 Å"}, "guest_off_that_site_A": 2.27, "guest_to_neighbours_A": {"Al": [2.22]}, "largest_move_of_the_host_A": 0.49, "guest_Bader_charge_e": -0.87, "change_in_work_function_eV": -0.02, "segregation_energy_eV": -6.16}, "change_in_work_of_separation_eV_per_guest": {"r²SCAN": -4.18, "PBEsol": -3.58, "RPBE": -3.79}, "at_this_coverage": {"r²SCAN": {"J_m2": -1.09, "percent_of_the_clean_work": -33.4}}, "agreement": "The methods agree on the sign. In r²SCAN, PBEsol and RPBE it lowers the work of this parting, which may not be the easiest. They span 0.60 eV, or 14% of the largest."}, "with_the_guest_left_where_that_cut_finds_it": "the same form", "notes_on_the_results": {"doubts": ["A form on the faces that relaxed about 0.5 eV lower isn't counted, since in it the guest and another defect lie apart.", "So its faces are metastable, and the value of a guest that disturbs them is unsure by up to about 0.3 eV."]}}, "structure": {"about": "The lowest form at the boundary, relaxed in r²SCAN, in Å, from the guest outwards. The boundary is normal to z.", "cell": [[8.425, 0.0, 0.0], [4.212, 7.296, 0.0], [0.0, 0.0, 24.867]], "atoms": "Cl 0.00 0.00 0.00; Al -2.18 -1.24 -0.23; Al 2.19 -1.24 -0.23; Al 0.01 2.54 -0.22; Rh 0.01 -2.59 1.13; Rh -2.25 1.33 1.12; Rh 2.26 1.33 1.12; Al 0.01 -2.40 -1.75; Al -2.09 1.23 -1.74; Al 2.10 1.23 -1.74; Rh 0.01 0.02 3.08; Al -2.10 -1.20 2.27; Al 2.12 -1.20 2.27; Al 0.01 2.46 2.27; Al 0.01 0.02 -3.39; Rh -2.12 -1.21 -2.69; Rh 2.13 -1.21 -2.69; Rh 0.01 2.47 -2.69; Rh -2.09 -3.63 -0.94; Rh 2.10 -3.63 -0.95; Rh 4.22 0.03 -0.95; Al 0.01 -2.41 3.77; Al -2.10 1.24 3.77; Al 2.12 1.24 3.77; Al 4.22 2.45 -0.20; Rh -4.20 -2.41 1.03; Rh 0.01 -2.40 -4.35; Rh -2.09 1.23 -4.35; Rh 2.11 1.23 -4.35; Rh -2.11 -3.62 3.00; Al -4.20 -2.41 -1.77; Rh -4.20 0.01 3.00; Rh -2.11 -1.20 4.74; Rh 2.13 -1.20 4.74; Rh 0.01 2.47 4.74; Al 4.22 2.45 2.27; Al -2.11 -3.62 -3.49; Al -4.20 0.01 -3.49; Al 0.01 0.02 5.55; Rh 4.22 2.45 -2.68; Al -2.10 -1.20 -5.21; Al 2.11 -1.20 -5.21; Al 0.01 2.45 -5.21; Rh 0.01 0.02 -6.06; Al -4.20 -2.41 3.76; Rh -4.20 -2.41 -4.42; Rh 4.22 2.45 4.73; Rh 0.01 -2.41 6.41; Rh -2.10 1.24 6.41; Rh 2.12 1.24 6.41; Al -2.10 -3.63 5.53; Al 2.12 -3.63 5.53; Al 4.22 0.02 5.53; Al 4.22 2.45 -5.20; Al 0.01 -2.41 -6.94; Al -2.10 1.24 -6.94; Al 2.11 1.24 -6.94; Rh -2.09 -3.63 -6.07; Rh 2.10 -3.63 -6.07; Rh 4.22 0.04 -6.07; Al -2.10 -1.19 7.26; Al 2.12 -1.19 7.26; Al 0.01 2.46 7.26; Rh -6.30 -3.62 3.00; Rh -4.20 -2.41 6.42; Al -6.30 -3.62 -3.49; Rh -2.10 -1.19 -7.74; Rh 2.11 -1.19 -7.74; Rh 0.01 2.46 -7.74; Rh 0.01 0.02 8.12; Al -4.20 -2.41 -6.95; Al 0.01 0.02 -8.70; Al 4.22 2.45 7.26; Rh -2.10 -3.62 8.12; Rh 2.11 -3.63 8.12; Rh 4.22 0.02 8.12; Rh 4.22 2.45 -7.74; Al 0.01 -2.41 8.99; Al -2.10 1.24 8.99; Al 2.12 1.24 8.99; Al -2.10 -3.63 -8.71; Al 2.11 -3.63 -8.71; Al 4.22 0.03 -8.71; Rh 0.01 -2.41 -9.47; Rh -2.10 1.24 -9.47; Rh 2.11 1.24 -9.47; Rh -2.10 -1.19 9.79; Rh 2.11 -1.19 9.79; Rh 0.01 2.46 9.79; Al -4.20 -2.41 8.99; Al -2.10 -1.19 -10.19; Al 2.11 -1.19 -10.19; Al 0.01 2.46 -10.19; Rh -4.20 -2.41 -9.47; Al 0.01 0.02 10.76; Rh 4.22 2.46 9.79; Al 4.22 2.46 -10.19; Rh 0.01 0.02 -11.41; Al -2.10 -3.62 10.76; Al 2.12 -3.62 10.76; Al 4.22 0.02 10.76; Rh 0.01 -2.41 11.52; Rh -2.10 1.24 11.52; Rh 2.11 1.24 11.52; Rh -2.10 -3.62 -11.41; Rh 2.12 -3.62 -11.41; Rh 4.22 0.02 -11.41; Al -2.10 -1.19 12.24; Al 2.11 -1.19 12.24; Al 0.01 2.46 12.24; Rh -4.20 -2.41 11.52; Al 4.22 2.46 12.24"}, "run_times": ["relaxations with the learned potential PET-MAD, which propose the guest's sites, 3 runs (112 to 128 atoms): 68 to 159 s each on 16 vCPUs (AMD EPYC, Intel Xeon).", "r²SCAN relaxation, 15 runs (112 to 128 atoms): 104 to 518 s each on 8 vCPUs (AMD EPYC, Intel Xeon).", "r²SCAN single point, with a search for lower electronic states, in the DFT code, 4 runs (128 to 432 atoms): 32 to 151 s each on one H100.", "r²SCAN single point, with a search for lower electronic states, in the DFT code, 3 runs (112 to 128 atoms): 207 to 564 s each on 16 vCPUs (AMD EPYC).", "PBEsol stresses of the perfect crystal, for its lattice, in the DFT code (2 atoms): 10 s on 16 vCPUs (AMD EPYC).", "PBEsol single point, with a search for lower electronic states, in the DFT code, 2 runs (112 to 128 atoms): 104 to 319 s each on 16 vCPUs (AMD EPYC).", "PBEsol single point, with a search for lower electronic states, in the DFT code, 2 runs (112 to 128 atoms): 20 to 21 s each on one H200.", "RPBE stresses of the perfect crystal, for its lattice, in the DFT code (2 atoms): 8 s on 16 vCPUs (AMD EPYC).", "RPBE single point, with a search for lower electronic states, in the DFT code, 2 runs (112 to 128 atoms): 90 to 327 s each on 16 vCPUs (AMD EPYC, Intel Xeon).", "RPBE single point, with a search for lower electronic states, in the DFT code, 2 runs (112 to 128 atoms): 20 to 22 s each on one H200.", "r²SCAN single point, with a search for lower electronic states, in the DFT code, 3 runs (112 atoms): 775 to 1,011 s each on 8 vCPUs (Intel Xeon).", "PBEsol single point, with a search for lower electronic states, in the DFT code, 2 runs (112 atoms): 296 to 384 s each on 8 vCPUs (AMD EPYC).", "RPBE single point, with a search for lower electronic states, in the DFT code, 2 runs (112 atoms): 420 to 485 s each on 8 vCPUs (Intel Xeon).", "r²SCAN single point, with a search for lower electronic states, in the DFT code (112 atoms): 47 s on one H200.", "r²SCAN relaxation (432 atoms): 30 s on one H100."]}